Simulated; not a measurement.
{"formula": "Cs2TeOF4", "space_group": "Cmcm", "property": "refractive index and optical absorption", "method": {"name": "r²SCAN by independent particles, moved to HSE06's gap, without excitons, local fields, phonons or spin–orbit coupling", "program": "dft", "known_error": "In our tests on 54 crystals with direct gaps over 1.2 eV, it missed the refractive index measured below the gap by 3% on average, while Abbe numbers were about a quarter too high, and absorption near the edge was often only half the measured."}, "notes": ["The onsets share the error of HSE06's gap. In our tests on 19 crystals other than halides to which it gave over 6 eV, HSE06 missed the measured gap, mostly an edge of absorption, by 0.65 eV on average, and was usually too narrow.", "Coordinates of k are in the reciprocal axes of the conventional cell.", "The remaining notes are on the crystal's structure and ground state.", "The gap of a halide in r²SCAN is typically 25 to 35% too narrow, by our tests."], "caution": "Some of these results are doubtful; see the notes after them.", "structure": {"cell": {"a": 6.692, "b": 14.465, "c": 7.241}, "sites": [["Cs", "4c", 0, 0.0597, 0.25], ["Cs", "4c", 0, 0.741, 0.25], ["Te", "4c", 0, 0.3927, 0.25], ["O", "4c", 0, 0.2684, 0.25], ["F", "16h", 0.2242, 0.3901, 0.0507]], "relaxed_in": "r²SCAN", "starting_structure": "a measured one from the Crystallography Open Database"}, "values": {"refractive_index_at_long_wavelengths": 1.61, "electronic_permittivity": 2.58, "refractive_index_at_589_nm": 1.62, "refractive_index_at_589_nm_by_polarisation": {"along a": 1.63, "along b": 1.61, "along c": 1.62}, "birefringence_at_long_wavelengths": 0.019, "birefringence_at_589_nm": 0.02, "abbe_number": 48, "onset_of_direct_absorption_at_1_per_μm_eV": 6.69, "onset_above_band_gap_eV": 0.03, "onset_of_direct_absorption_at_10_per_μm_eV": 6.75, "direct_absorption_at_589_nm_per_μm": 0, "efficiency_of_an_ideal_solar_cell_0.5_μm_thick_by_direct_absorption_percent": 0.0}, "ground_state": {"method": "r²SCAN", "program": "dft", "energy_above_hull_meV_per_atom": 0, "magnetic_order": "none"}, "notes_on_the_results": {"notes": ["Every transition is moved up by 0.97 eV, which makes the least direct gap 6.69 eV, as in HSE06. The band gap in HSE06 is 6.66 eV, and without phonons nothing is absorbed between the two.", "The transition across r²SCAN's least direct gap, at a point near k = (0, 1, 0.22), is allowed: its Kane energy 2|p|²/m is 1.02 eV, as a mean over polarisations (0.23 along a, 0.00 along b and 2.8 along c). That is summed over the 3 transitions within about 0.03 eV of the lowest.", "The polarisations' onsets lie close together: their spread, from where one reaches 1 per μm to where all do, is 0.04 eV.", "Up to 14 eV, the mean ε₂, smoothed, has peaks of 3.9 at 7.5 eV, 2.5 at 9.7 eV, 2.8 at 10.3 eV and 1.8 at 12.6 eV.", "Spin–orbit coupling, which is left out, narrows the least direct gap by 0.09 eV, and may move the onsets by as much."]}, "run_times": {"this_property": ["HSE06 single point with band energies (16 atoms, 3×3×3 k-mesh, bands at 7 k-points): 23 s on 16 vCPUs (AMD EPYC).", "r²SCAN single point with independent-particle optics, 2 runs (16 atoms, 48 k-points): 20 s (1 k-point for the optics, 43 empty bands) and 14 min (72 empty bands) on 4 vCPUs (AMD EPYC).", "Together these used 63 vCPU-minutes."]}}